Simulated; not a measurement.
{"formula": "Sr2Au4Ge3Sb", "space_group": "P-4m2", "property": "plasma frequency and Fermi velocity", "method": {"name": "r²SCAN", "program": "The DFT code and BoltzTraP2 26.3.1", "known_error": "In our tests on 28 metals, its plasma frequencies missed the measured ones by 13% in the median and were mostly too high, most of all in the magnets Fe and FeSn, at 1.7 and 2.6 times the measured."}, "notes": ["BoltzTraP2 interpolated the bands from 594 irreducible k-points. The sums over the Fermi surface are at 300 K, without spin–orbit coupling. The plasma frequency is Drude's, unscreened. All electrons are taken to have one mean free path λ, which isn't calculated. Correlations that make electrons heavier are left out."], "structure": {"cell": {"a": 4.55, "c": 10.917}, "sites": [["Sr", "2g", 0, 0.5, 0.2371], ["Au", "1a", 0, 0, 0], ["Au", "1b", 0.5, 0.5, 0], ["Au", "2g", 0, 0.5, 0.6468], ["Ge", "1c", 0.5, 0.5, 0.5], ["Ge", "2g", 0, 0.5, 0.8763], ["Sb", "1d", 0, 0, 0.5]], "relaxed_in": "r²SCAN", "starting_structure": "a calculated one from the Alexandria database"}, "values": {"plasma_frequency_eV": 4.34, "rms_fermi_velocity_1e5_m_per_s": 6.64, "resistivity_times_mean_free_path_1e-16_ohm_m2": 18.5, "lowest_plasma_frequency_eV": 3.86, "highest_plasma_frequency_eV": 4.56, "resistivity_times_mean_free_path_along_best_axis_1e-16_ohm_m2": 16.5, "resistivity_times_mean_free_path_along_worst_axis_1e-16_ohm_m2": 24.7}, "ground_state": {"method": "r²SCAN", "program": "dft", "energy_above_hull_meV_per_atom": 67, "magnetic_order": "none"}, "notes_on_the_results": {"notes": ["The plasma frequency is 4.56 eV in the ab plane and 3.86 along c, with a root mean square of 4.34. On their own k-mesh, these sums have 0.37 states per eV and atom at the Fermi level.", "The resistivity times λ is 16.5 × 10⁻¹⁶ Ω m² in the ab plane and 24.7 along c, with a harmonic mean of 18.5."]}, "run_times": {"this_property": ["r²SCAN single point with band energies (10 atoms, 196 k-points, bands at 40 k-points): 29 s on 4 vCPUs (AMD EPYC).", "r²SCAN single point with band energies, 6 runs (10 atoms, 196 k-points): from 14 s (bands at 105 k-points) to 53 s (bands at 320 k-points) on 16 vCPUs (AMD EPYC), summing to 3.3 min.", "BoltzTraP2, band interpolation and Boltzmann transport, 4 runs (10 atoms, 4 bands): from 7 s (228 irreducible k-points) to 8 s (594 irreducible k-points) on 4 vCPUs (AMD EPYC), summing to 31 s.", "Together these used 57 vCPU-minutes."]}}